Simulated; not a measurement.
{"formula": "Ag3Ga4", "space_group": "P-1", "property": "orbital make-up of the electronic states", "method": {"name": "r²SCAN, with Löwdin's projections of the states", "program": "our DFT code", "known_error": "In our tests on 61 crystals, our DFT code and VASP agreed within 0.05 eV on a centre and 1 point on a share nine times in ten, but another choice of orbitals often changes a share by 10 to 60% of itself, and typically moves a centre by 0.1 eV, or by 0.3 for an early metal's d and 0.7 for a metal's p."}, "notes": ["Our DFT code projects the states on free atoms' orbitals, made orthogonal by Löwdin's method, and our own script averages over energy, so counts and shares are approximate.", "A shell's centre is the mean energy of the middle 80% of its filled states, over all its element's atoms, and its marks are the means around their 10% and 90% points. Its count includes its share of the bonds, so a formally empty shell has one too.", "Energies are from the Fermi level, and states are counted down to −12 eV, or −17 for Ga 4s and Ga 4p. A shell may have gaps between its marks, so its centre is a mean and needn't be a level. Weight in a distant band can pull a mark far out, and the centre too.", "Densities of states are of both spins, and are converged to about 5%, except beside narrow peaks and in dips. Those at the Fermi level are averaged over about 0.1 eV, so beside a steep edge they take in its tail.", "The rest of the states lies in shells that aren't named, such as most elements' outer s, or in no orbital, as between the atoms. Most metals' empty p shells aren't projected on, so their neighbours' counts and shares take in part of that weight."], "caution": "The crystal's structure or ground state is in some doubt; see the notes after the results.", "values": {"filled_shells": {"Ag 4d": {"electrons_per_atom": 9.7, "centre_eV": -5.39, "lower_mark_eV": -6.5, "upper_mark_eV": -4.1}, "Ga 4s": {"electrons_per_atom": 1.3, "centre_eV": -6.13, "lower_mark_eV": -9.8, "upper_mark_eV": -1.5}, "Ga 4p": {"electrons_per_atom": 2.2, "centre_eV": -3.85, "lower_mark_eV": -8.4, "upper_mark_eV": -0.7}}, "states_at_the_fermi_level_per_eV_per_atom": 0.28, "mean_states_per_eV_per_atom_in_ranges_from_the_fermi_level": {"−1.5 to 0 eV": 0.32, "−0.3 to 0 eV": 0.27, "0 to 0.3 eV": 0.28, "0 to 1.5 eV": 0.3}, "shares_at_the_fermi_level_percent": {"Ga 4p": 62, "Ga 4s": 18, "Ag 4d": 8, "the rest": 12}, "states_at_the_fermi_level_per_eV_per_atom_of_its_element": {"Ag 4d": 0.054, "Ga 4s": 0.087, "Ga 4p": 0.3}}, "structure": {"cell": {"a": 2.896, "b": 4.763, "c": 9.443, "alpha": 88.43, "beta": 80.53, "gamma": 72.49}, "sites": [["Ag", "1a", 0, 0, 0], ["Ag", "2i", 0.5686, 0.1369, 0.7207], ["Ga", "2i", 0.6523, 0.2916, 0.4069], ["Ga", "2i", 0.216, 0.4363, 0.1373]], "relaxed_in": "r²SCAN", "starting_structure": "a calculated one from the Alexandria database"}, "ground_state": {"method": "r²SCAN", "program": "our DFT code", "energy_above_hull_meV_per_atom": 57, "magnetic_order": "none"}, "notes_on_the_results": {"notes": ["Within 1.5 eV of the Fermi level the density of states, per eV and atom and averaged over about 0.1 eV, is highest (0.36) at −0.80 eV. Within 1.5 eV of the Fermi level it is lowest (0.26) at −0.15 eV.", "The remaining notes are on the crystal's structure and ground state.", "The crystal's relaxation moved far from the starting structure."]}, "run_times": {"this_property": ["Our DFT code, r²SCAN single point with density of states (7 atoms, 416 k-points, 2,520-point k-mesh for the density of states): 42 s on 16 vCPUs (AMD EPYC)."]}}